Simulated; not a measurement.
{"what": "Modifying a surface, as before an etch: O replaced by 2 Br, on bare amorphous Al₂O₃", "coverage": "3 exchanges in the cell, which is 2.7 per nm²", "series": "The coverage changes, through 1, 3 and 6 in the cell.", "method": "Plane-wave PAW DFT in our DFT code, with a smooth cutoff centred on 570 eV, a Γ-centred 2×2 mesh, a dipole correction, and Gaussian smearing of 0.02 eV, extrapolated to zero. Slabs and gases were relaxed in r²SCAN+rVV10. RPBE, rev-vdW-DF2 and HSE06 are single points on the r²SCAN+rVV10 structures and lattice, and of those only rev-vdW-DF2 has dispersion. The cell keeps the untreated lattice, so a modified layer can be strained. Energies have no zero-point, thermal or spin–orbit terms, and none is a barrier. Each slab's energy had a search for lower electronic states, spin-polarised ones included (a lighter one in HSE06). Each gas is the lowest of a few shapes, in each functional's own lowest spin, which needn't be the measured ground state.", "starting_surface": "Al₃₆H₆O₅₇, over 110.9 Å². The slab was cut from a glass that the learned potential PET-MAD-S 1.6 quenched from the melt, and that r²SCAN+rVV10 relaxed to zero stress. Its lower part is held, and carries three split water molecules. That potential placed the water, and annealed the slab, and r²SCAN+rVV10 then chose among several forms. This is one patch of 1.1 nm² of one glass, whose sites differ from each other and from other patches'.", "search": "Basin hopping with short anneals, on the learned potentials PET-MAD-XS and PET-MAD-S (1.6), which have no spin, tried 5,672 structures, with the added atoms on the surface, in its bonds and beneath it. From the lowest, 200 more were tried on another learned potential. The lowest structures at a neighbouring coverage (after a further search) and with other added elements were also tried here, first on a learned potential. The surface's own atoms could move, but none was added or lost beyond the exchange, which fixes only the net composition. A structure didn't count if a molecule had come off, if two like added atoms had bonded, if one lay among the held atoms, or if it stood over 6 Å above the starting top. DFT calculated 20 of them and relaxed 4, with PET-MAD-S choosing the optimiser's steps. The lowest in this cell needn't be the real surface's form, nor one that it can reach.", "known_errors": "This surface's values haven't been checked against measurements. On elemental metals, r²SCAN+rVV10 overbound 14 measured adatoms by a mean 12% of their bonds (0.41 eV), and RPBE erred by 5%. Against nine measured enthalpies of reactions among main-group gases, the bare electronic energies were off by a mean 2% (0.16 eV) in r²SCAN+rVV10, 8% in RPBE, 5% in rev-vdW-DF2 and 2% in HSE06. Against four of tungsten's fluorides, which also lack spin–orbit coupling, r²SCAN+rVV10 overbound by a mean 7% (0.9 eV). Removal energies haven't been checked against measurements, and aren't etch rates. They can jump by several eV between coverages, with how well the hole heals. Of about 1,600 whose remaining atoms another calculation also reached, a fifth were over 10% lower with the rest in its lowest known form. RPBE's removal energies can be far below the others'. In one test each on Si, TiN and HfO₂, relaxing the slabs in RPBE at its own volume raised them by 1, 5 and 19% (up to 0.65 eV), which closed under a fifth of that difference. A second search, twice as hard and from another seed, ended over 0.05 eV a cell above or below the first in 3 of 78 plain overlayers, and in 33 of 76 rebuilt layers. Those 33 differed by a median 3% of the mean reaction energy (0.04 eV), and four by over 10%. On the same structures and one k-point, VASP differed from our DFT code by a mean 0.7% in both 173 reaction energies (0.01 eV) and 100 removal energies (0.03 eV). Lower structures can still have been missed. A rebuilt layer's shift of levels depends on the structure that its search ended in, which all the methods share. In 76 such layers a second search moved it by a mean 22% (0.24 eV) in r²SCAN+rVV10, and by up to 2 eV, with a change of sign. It moved 78 plain overlayers' shifts by a mean 4%, and seven of those by 0.05 to 0.5 eV.", "lowest_structure_in_r²SCAN+rVV10": "Back bonds broken in the cell, besides those of the atoms that were exchanged: 1. Added atoms that lie beneath a neighbour: 0. Atoms other than H, N, O, S and halogens that lie over 1.2 Å from the starting places that they best match: 2 Al (up to 1.8 Å). New bonds among the surface's own atoms: 3 Al–O.", "reaction_energies_eV (negative is downhill)": [{"reaction": "O(surface) + 2 HBr(g) → 2 Br(surface) + H₂O(g)", "mean_from_the_starting_surface": {"r²SCAN+rVV10": -1.45, "RPBE": -0.86, "rev-vdW-DF2": -1.28, "HSE06": -1.2}, "methods_on_its_sign": "they agree", "mean_from_1_to_3_in_the_cell": {"r²SCAN+rVV10": -1.09, "RPBE": -0.49, "rev-vdW-DF2": -0.93, "HSE06": -0.86}}, {"reaction": "O(surface) + Br₂(g) → 2 Br(surface) + 1/2 O₂(g)", "mean_from_the_starting_surface": {"r²SCAN+rVV10": -0.01, "RPBE": 0.55, "rev-vdW-DF2": 0.26, "HSE06": 0.33}, "methods_on_its_sign": "too near zero to tell"}], "taking_off_an_atom": {"about": "The energy to take one atom of the surface into the gas, alone or with ligands from within 5 Å. PET-MAD-S ranked up to 12 unlike atoms that have enough within that reach, mostly with only their own and the nearest others, and DFT relaxed what the easiest of those left behind. That had no further search, so each value is an upper bound on its reaction's energy in this cell. A lone atom was taken from a modified site. Bonds and moves are net changes, since a like atom can drop into the hole. Only these products were tried.", "from_this_surface": [{"leaves_as": "AlBr₃(g)", "its_unpaired_electrons_in_r²SCAN+rVV10": 0, "energy_eV": {"r²SCAN+rVV10": 4.38, "RPBE": 2.49, "rev-vdW-DF2": 3.96, "HSE06": 3.5}, "methods_on_the_sign": "they agree", "bonds_cut": {"Al–O": 2, "Al–Br": 2}, "its_ligands": "It had 2 of its 3 ligands, and took 1 from other atoms.", "atoms_tried": 10, "largest_move_of_the_rest_Å": 0.41}]}, "the_modified_layer": {"about": "All in r²SCAN+rVV10, as means over each group. For the surface's own atoms, two numbers are the values before and after the modification. Bonds are judged by distance. A back bond joins two of the starting surface's atoms, other than H and terminal groups, and counts as broken once it's 25% longer or another atom has gone into it. ICOHP (more negative for a stronger covalent bond, and not a bond energy) and the bond order ICOBI come from our DFT code's own, still provisional projection, and compare only between bonds of the same elements. Bader's charges are left out where their basins are in doubt. Löwdin's depend on the projection, and show only trends.", "added_atoms": [{"atoms": "5 Br, bonded to 1 Al", "height_over_those_Å": 1.74, "Bader_charge_e": -0.79, "Löwdin_charge_e": -0.2, "Br–Al": {"length_Å": 2.276, "range_Å": [2.22, 2.33], "ICOHP_eV": -6.83, "ICOBI": 0.89}}, {"atoms": "1 Br, bonded to 2 Al", "height_over_those_Å": 1.23, "Bader_charge_e": -0.79, "Löwdin_charge_e": -0.07, "Br–Al": {"length_Å": 2.439, "range_Å": [2.37, 2.51], "ICOHP_eV": -4.49, "ICOBI": 0.59}}], "lowest_and_highest_added_atom_over_the_starting_top_Å": [-0.39, 2.17], "mean_distance_to_the_nearest_like_added_atom_Å": {"Br": 3.57}, "the_surface's_atoms": [{"atoms": "5 Al, bonded to 1 Br of the added atoms", "rise_Å": 0.22, "Bader_charge_e": [2.58, 2.55], "change_of_Löwdin_charge_e": -0.19, "back_bonds_an_atom": {"before": 4.2, "kept": 3.4, "broken": 0.2, "lost_in_the_exchange": 0.6}, "kept_back_bonds": {"to": "O", "length_Å": [1.797, 1.806], "ICOHP_eV": [-5.8, -5.48], "ICOBI": [0.536, 0.506]}}, {"atoms": "1 Al, bonded to 2 Br of the added atoms", "rise_Å": 0.84, "Bader_charge_e": [2.54, 2.48], "change_of_Löwdin_charge_e": -0.41, "back_bonds_an_atom": {"before": 3.0, "kept": 1.0, "lost_in_the_exchange": 2.0, "new": {"O": 1.0}}, "kept_back_bonds": {"to": "O", "length_Å": [1.765, 1.796], "ICOHP_eV": [-5.41, -5.11], "ICOBI": [0.511, 0.501]}}], "broken_back_bonds_in_the_cell": 1}, "levels_eV": {"about": "The edges are the highest filled and lowest empty levels on the mesh, from the vacuum over the top face. The whole slab's are often states of its untreated back, so the upper half's take only levels with a third or more of their weight above about the starting slab's middle, and can jump by 1 eV or more as a level crosses that share. They are a thin slab's, which may be surface states, and aren't the bulk's ionisation energy or electron affinity.", "edges": {"r²SCAN+rVV10": {"before": {"whole_slab": [-7.21, -2.87], "upper_half": [-7.21, -2.87]}, "after": {"whole_slab": [-7.26, -3.51], "upper_half": [-7.26, -3.51]}}, "HSE06": {"before": {"whole_slab": [-8.04, -2.64], "upper_half": [-8.04, -2.64]}, "after": {"whole_slab": [-7.79, -3.28], "upper_half": [-7.79, -3.28]}}}, "rise_of_the_vacuum_level_over_the_held_atoms'_potential": {"r²SCAN+rVV10": 0.66, "RPBE": 0.65, "rev-vdW-DF2": 0.57, "HSE06": 0.67}}, "other_structures": {"others_that_r²SCAN+rVV10_relaxed_to_within_0.01_to_0.2_eV_a_cell": 2, "some_with_other_sites_or_bonds (which needn't be the next lowest)": [{"r²SCAN+rVV10_energy_above_this_one_eV_a_cell": 0.56, "added_atoms": "3 Br bonded to 1 Al; 3 Br bonded to 2 Al. Broken bonds of the surface's own: 0. New ones: 3."}]}, "structure": {"about": "Relaxed in r²SCAN+rVV10, in Cartesian Å, and without its 57 deepest atoms.", "cell": [[10.363, 0.0, 0.0], [-0.074, 10.699, 0.0], [0.0, 0.0, 30.0]], "added": ["Br 0.70 4.51 14.26", "Br 4.62 10.63 13.59", "Br 8.51 7.01 12.95", "Br 7.38 2.13 12.83", "Br 1.32 8.36 12.33", "Br 3.19 3.72 11.70"], "others": ["Al 10.17 5.40 12.43", "O 8.90 4.45 11.52", "Al 5.03 0.10 11.35", "Al 8.81 2.63 11.06", "Al 7.64 5.69 11.01", "O 6.13 4.69 10.91", "O 0.72 5.59 10.90", "O 3.61 6.76 10.86", "O 6.42 9.94 10.76", "O 6.49 7.10 10.75", "O 9.26 0.92 10.72", "Al 2.91 8.43 10.69", "O 3.61 9.99 10.59", "Al 2.40 5.47 10.49", "O 5.12 1.65 10.47", "Al 5.15 6.07 10.32", "O 0.04 3.00 10.21", "Al 7.90 10.67 10.11", "Al 5.93 3.18 10.02", "Al 6.82 8.48 9.81", "Al 9.98 4.67 9.78", "O 8.50 9.04 9.70", "Al 0.46 1.30 9.66", "O 0.81 10.20 9.55", "O 7.65 2.84 9.55", "O 8.57 5.82 9.50", "O 2.26 1.46 9.24", "Al 3.95 1.79 9.08", "O 2.61 8.46 8.91", "Al 10.07 8.99 8.90", "Al 2.50 10.33 8.72", "O 4.65 3.37 8.72", "O 2.46 5.59 8.71", "O 5.21 5.90 8.62", "O 7.23 0.43 8.50", "O 0.13 7.32 8.50", "O 4.34 0.24 8.23", "O 6.11 8.49 8.18", "O 9.80 1.39 8.16"]}, "run_times": ["r²SCAN+rVV10 relaxation of the starting surface in our DFT code, with other functionals' single points (99 atoms): 1,185 s on 16 vCPUs (Intel Xeon).", "r²SCAN+rVV10 relaxations of a gas in our DFT code, with other functionals' single points, 5 runs (2 to 4 atoms): 55 to 800 s each on 8 vCPUs (AMD EPYC).", "relaxations with the treatment undone, on the learned potential PET-MAD-S (1.6): 115 s on 16 vCPUs (AMD EPYC).", "HSE06 single points in our DFT code, from r²SCAN+rVV10's states (99 atoms): 407 s on 32 vCPUs (Intel Xeon).", "basin hopping on the learned potentials PET-MAD-XS and PET-MAD-S (1.6), 3 runs (102 atoms): 1,211 to 2,008 s each on 16 vCPUs (AMD EPYC).", "random changes to structures, with no calculation: 7 s on 4 vCPUs (Intel Xeon).", "relaxations with a learned potential, and not DFT, 2 runs (102 atoms): 1 to 17 s each on one shared H100.", "r²SCAN+rVV10 relaxations of a coverage's candidates in our DFT code, with other functionals' single points (102 atoms): 873 s on 16 vCPUs (AMD EPYC).", "r²SCAN+rVV10 relaxations of the surfaces that products leave behind, in our DFT code, with other functionals' single points (98 atoms): 342 s on 16 vCPUs (AMD EPYC).", "HSE06 single points in our DFT code, from r²SCAN+rVV10's states (102 atoms): 52 s on one H100."]}